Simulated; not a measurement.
{"material": "amorphous Ga₁₉Se₈₁", "nominal_atomic_percent": {"Ga": 19.0, "Se": 81.0}, "how_its_cells_were_made": "A learned potential (a NEP) cooled 6 melts of about 100 atoms (starting temperature 1200 K) at 0.7 K/ps, under 0.3 GPa, and another, PET-MAD, annealed them. VASP, in r²SCAN+rVV10 without spin, then relaxed each glass's atoms and volume at 0 K. The melts were cooled under a load, which was chosen to bring six trial glasses near their measured densities. So fast a quench leaves more disorder than a real glass has, and the composition may really crystallise or unmix.", "cell": "Number 4 of 6. One cell's values scatter about the glass's.", "atoms_in_the_cell": {"Ga": 18, "Se": 79}, "structure": {"method": "A learned potential's quench, last relaxed in r²SCAN+rVV10 by our DFT code.", "cubic_cell_side_angstrom": 14.108, "positions_angstrom": {"Ga": [[9.91, 4.71, 5.28], [9.51, 1.43, 3.46], [13.38, 4.86, 6.87], [4.68, 1.78, 9.43], [6.78, 6.11, 6.11], [12.89, 0.24, 10.8], [2.19, 13.2, 10.05], [6.93, 3.81, 3.05], [12.96, 4.03, 10.5], [0.88, 13.55, 13.5], [5.11, 2.77, 6.04], [10.57, 4.38, 1.73], [12.81, 2.79, 3.99], [4.39, 0.58, 13.07], [9.15, 7.29, 13.37], [1.6, 2.48, 11.65], [9.39, 10.33, 0.48], [1.88, 1.91, 6.38]], "Se": [[8.54, 12.36, 7.78], [5.36, 6.53, 8.06], [12.9, 0.63, 2.96], [7.08, 7.71, 0.53], [10.32, 2.07, 1.32], [6.76, 9.52, 11.07], [12.44, 9.42, 7.14], [8.61, 5.14, 7.19], [0.88, 6.37, 7.77], [11.02, 6.01, 0.05], [9.63, 4.98, 10.44], [11.46, 10.96, 5.66], [11.03, 0.07, 9.29], [1.88, 9.47, 4.1], [12.72, 10.82, 3.68], [2.42, 6.04, 2.99], [1.22, 12.46, 1.51], [9.77, 12.92, 12.45], [0.84, 1.06, 9.76], [4.44, 13.25, 4.96], [13.62, 7.46, 9.33], [1.0, 4.66, 11.14], [10.99, 7.58, 7.24], [0.54, 1.81, 13.64], [11.88, 6.22, 5.36], [8.06, 12.17, 4.15], [7.2, 8.24, 5.07], [7.15, 1.56, 3.74], [9.46, 10.81, 9.49], [0.66, 7.56, 3.57], [1.19, 7.89, 10.97], [10.13, 13.21, 3.79], [3.41, 3.2, 7.83], [6.79, 0.48, 13.33], [6.99, 12.58, 2.09], [13.73, 9.47, 13.95], [1.87, 9.36, 6.46], [0.18, 0.23, 6.62], [6.53, 11.31, 7.44], [3.79, 1.13, 1.21], [4.03, 2.52, 11.64], [6.91, 10.03, 0.28], [11.56, 5.96, 11.21], [6.94, 2.27, 9.17], [7.93, 6.1, 11.59], [7.48, 12.76, 12.03], [11.92, 8.88, 2.58], [7.03, 1.66, 6.84], [10.03, 1.77, 10.62], [12.2, 3.45, 8.33], [8.83, 5.34, 3.2], [0.95, 11.36, 9.11], [3.9, 7.25, 1.72], [13.11, 12.62, 12.36], [9.6, 9.1, 2.55], [12.7, 4.81, 2.79], [5.29, 11.83, 9.36], [6.21, 4.02, 0.78], [2.83, 6.93, 13.66], [1.48, 11.72, 6.84], [3.58, 1.39, 4.61], [4.57, 8.73, 10.93], [10.76, 2.45, 5.34], [3.94, 3.47, 1.05], [3.01, 12.78, 12.29], [3.99, 13.72, 8.49], [8.29, 8.88, 9.22], [4.71, 12.24, 2.92], [4.45, 6.6, 12.06], [4.48, 8.59, 7.5], [0.69, 3.68, 5.21], [4.98, 8.85, 5.18], [9.95, 12.65, 0.7], [0.43, 13.67, 4.35], [5.31, 4.77, 4.67], [12.05, 2.21, 12.01], [0.11, 9.89, 11.66], [1.63, 10.24, 0.81], [10.27, 9.26, 12.68]]}}, "density": {"method": "The volume that VASP's r²SCAN+rVV10 gave after the learned potential's quench.", "known_error": "It was about 4% under the measured density in 32 chalcogenide glasses and films.", "g_per_cm3": 4.43}, "thermal_conductivity": {"method": "Calculated by the harmonic theory of Allen and Feldman, in r²SCAN+rVV10 without spin, by our plane-wave PAW DFT code. That relaxed the cell's atoms again at its volume, to 0.003 eV/Å, and found its force constants by perturbation theory, at 420 eV and Γ. They were interpolated to 4×4×4 wavevectors. The long-ranged forces of the Born charges are left out in this cell, where the filled and empty levels at that k-point, which may be a defect's, lie within 0.5 eV, and the levels there are smeared by 0.05 eV. A mode's diffusivity sums its couplings to the others by the heat flux, and we gave that sum's delta function a Gaussian's standard deviation of 0.39 meV, which is four spacings of the lower half of the modes. The modes have Bose–Einstein statistics, and the structure is frozen at every temperature. Anharmonicity, the long free paths of sound waves, any electrons' heat and a film's interfaces are left out.", "known_error": "It usually reads low, and it failed its check on changes. For about 35 chalcogenide glasses and films at room temperature, it gave a median of about 0.75 of the measured value, and 0.6 to 1.15 for eight in ten. Most bulk selenides read about 0.7, as did Ge₂Sb₂Te₅, the best-measured film, while one laboratory's films and two Te-rich glasses mostly read high. It followed the changes among bulk Ge–Ga–Se glasses, but among like tellurides it did worse than assuming none. Other temperatures are unchecked, and many such glasses soften or crystallise below 600 K.", "at_300_k_w_per_m_k": 0.153, "along_x_y_and_z_at_300_k_w_per_m_k": [0.153, 0.147, 0.157], "by_temperature_w_per_m_k": {"100 K": 0.138, "150 K": 0.146, "200 K": 0.15, "250 K": 0.152, "300 K": 0.153, "400 K": 0.154, "500 K": 0.154, "600 K": 0.154}}, "run_times": ["r²SCAN+rVV10 relaxation, perturbation theory and Allen–Feldman sums in our DFT code (97 atoms): 3,561 s on 16 vCPUs (AMD EPYC)."]}